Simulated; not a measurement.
{"series": "Responses to fields and strains: Fluorite oxides with 1 Be on cation sites and 1 anion vacancy, in a cell of 32 formula units, stress-free", "what_changes": "the host", "about": "These values are gathered from the members' own records, and the series may have further members that aren't given here. A pair of members is compared in the methods that have both. The methods disagree on it if two put it in opposite orders, each by more than any stated margin, and it's otherwise too close to tell if one is within that margin. Signs are counted likewise. A percentage is null where the mean size is within the margin. Agreement between methods doesn't show that they're right.", "quantities": [{"quantity": "the polar phase's mean static permittivity", "methods_and_checks": ["DFT, for one domain at 0 K, from structures that the learned potential PET-MAD proposed. Each functional has its own relaxations. Against measurements, the static permittivity of stress-free cells in r²SCAN+rVV10 had errors of −31 to +145% (8 values) in HfO2 and its alloys and −11 to +27% (6 values) in ZrO2 and its alloys."], "members": [{"member": "Hf0.5Zr0.5O2", "r²SCAN+rVV10": 22.6, "r²SCAN": 23.3, "PBEsol": 23.9, "LDA": 22.5, "HSE06": 22.4}, {"member": "HfO2", "r²SCAN+rVV10": 20.9, "r²SCAN": 21.7, "PBEsol": 22.3, "LDA": 21.1, "HSE06": 21.0}, {"member": "ZrO2", "r²SCAN+rVV10": 25.6, "r²SCAN": 27.1, "PBEsol": 29.8, "LDA": 27.1, "HSE06": 27.2}], "agreement": {"margin": 0.3, "all methods": {"on_each_member's_sign": {"agree": 3, "disagree": 0}, "on_each_pair's_order": {"agree": 3, "disagree": 0}}, "r²SCAN against r²SCAN+rVV10": {"on_each_member's_sign": {"agree": 3, "disagree": 0}, "on_each_pair's_order": {"agree": 3, "disagree": 0}, "mean_difference": 1.0, "mean_absolute_difference_as_percent_of_the_mean_size": 4.3, "mean_absolute_difference_in_changes_between_members_as_percent_of_their_mean_size": 17.0}, "PBEsol against r²SCAN+rVV10": {"on_each_member's_sign": {"agree": 3, "disagree": 0}, "on_each_pair's_order": {"agree": 3, "disagree": 0}, "mean_difference": 2.3, "mean_absolute_difference_as_percent_of_the_mean_size": 10.0, "mean_absolute_difference_in_changes_between_members_as_percent_of_their_mean_size": 61.7}, "LDA against r²SCAN+rVV10": {"on_each_member's_sign": {"agree": 3, "disagree": 0}, "on_each_pair's_order": {"agree": 3, "disagree": 0}, "mean_difference": 0.533, "mean_absolute_difference_as_percent_of_the_mean_size": 2.6, "mean_absolute_difference_in_changes_between_members_as_percent_of_their_mean_size": 34.0}, "HSE06 against r²SCAN+rVV10": {"on_each_member's_sign": {"agree": 3, "disagree": 0}, "on_each_pair's_order": {"agree": 3, "disagree": 0}, "mean_difference": 0.5, "mean_absolute_difference_as_percent_of_the_mean_size": 2.7, "mean_absolute_difference_in_changes_between_members_as_percent_of_their_mean_size": 38.3}}}, {"quantity": "the polar phase's e33, in C/m²", "methods_and_checks": ["DFT, for one domain at 0 K, from structures that the learned potential PET-MAD proposed. Each functional has its own relaxations. Signs are for an axis along the polarisation, as counted from the fluorite structure. This quantity wasn't checked against measurements in HfO2 or ZrO2."], "members": [{"member": "Hf0.5Zr0.5O2", "r²SCAN+rVV10": -1.37, "r²SCAN": -1.21, "PBEsol": -1.31, "LDA": -1.52, "HSE06": -1.15}, {"member": "HfO2", "r²SCAN": -1.56, "PBEsol": -1.61, "LDA": -1.73, "HSE06": -1.59}, {"member": "ZrO2", "PBEsol": -3.01, "LDA": -2.9, "HSE06": -2.31}]}, {"quantity": "the polar phase's d33 with its plane clamped, in pm/V", "methods_and_checks": ["DFT, for one domain at 0 K, from structures that the learned potential PET-MAD proposed. Each functional has its own relaxations. Signs are for an axis along the polarisation, as counted from the fluorite structure. This quantity wasn't checked against measurements in HfO2 or ZrO2."], "members": [{"member": "Hf0.5Zr0.5O2", "r²SCAN+rVV10": -3.67, "r²SCAN": -3.22, "PBEsol": -3.66, "LDA": -4.13, "HSE06": -2.99}, {"member": "HfO2", "r²SCAN": -4.14, "PBEsol": -4.51, "LDA": -4.68, "HSE06": -4.2}, {"member": "ZrO2", "note": "Its own record lists a doubt. The polar phase's softest strain has a modulus of 76 GPa in r²SCAN+rVV10, 65 GPa in r²SCAN, 47 GPa in PBEsol, 62 GPa in LDA and 52 GPa in HSE06, so the constants d that involve it are uncertain.", "r²SCAN": -6.45, "PBEsol": -12.2, "LDA": -9.89, "HSE06": -7.53}]}, {"quantity": "the tetragonal phase's mean static permittivity", "methods_and_checks": ["DFT, for one domain at 0 K, from structures that the learned potential PET-MAD proposed. Each functional has its own relaxations. Against measurements, the static permittivity of stress-free cells in r²SCAN+rVV10 had errors of −31 to +145% (8 values) in HfO2 and its alloys and −11 to +27% (6 values) in ZrO2 and its alloys."], "members": [{"member": "Hf0.5Zr0.5O2", "note": "In r²SCAN+rVV10, r²SCAN, PBEsol and HSE06 the tetragonal cell has distorted with the cell's own period, and only 59 to 66% of the Hf and Zr that could have eight bonds keep them. That can halve its permittivity. The other methods are in a less distorted form. In r²SCAN+rVV10 the tetragonal cell would deform if it were wholly free, so its permittivity is only that of a held cell. The other methods weren't tested for that.", "PBEsol": 41.5, "LDA": 41.7, "HSE06": 41.9}, {"member": "HfO2", "note": "In every method the tetragonal cell has distorted with the cell's own period, and only 44 to 63% of the Hf and Zr that could have eight bonds keep them. That can halve its permittivity. In r²SCAN+rVV10 the tetragonal cell would deform if it were wholly free, so its permittivity is only that of a held cell. The other methods weren't tested for that.", "PBEsol": 39.3, "LDA": 33.2, "HSE06": 34.0}, {"member": "ZrO2", "note": "In HSE06 the tetragonal cell has distorted with the cell's own period, and only 55% of the Hf and Zr that could have eight bonds keep them. That can halve its permittivity. The other methods are in a less distorted form. In r²SCAN+rVV10 the tetragonal cell would deform if it were wholly free, so its permittivity is only that of a held cell. The other methods weren't tested for that.", "PBEsol": 46.4, "LDA": 37.5, "HSE06": 33.8}]}, {"quantity": "the monoclinic phase's mean static permittivity", "methods_and_checks": ["DFT, for one domain at 0 K, from structures that the learned potential PET-MAD proposed. Each functional has its own relaxations. Against measurements, the static permittivity of stress-free cells in r²SCAN+rVV10 had errors of −31 to +145% (8 values) in HfO2 and its alloys and −11 to +27% (6 values) in ZrO2 and its alloys."], "members": [{"member": "Hf0.5Zr0.5O2", "r²SCAN+rVV10": 18.1, "r²SCAN": 18.5, "PBEsol": 19.0, "LDA": 18.1, "HSE06": 17.8}, {"member": "HfO2", "r²SCAN+rVV10": 16.9, "r²SCAN": 17.3, "PBEsol": 17.9, "LDA": 17.1, "HSE06": 16.7}, {"member": "ZrO2", "r²SCAN+rVV10": 19.3, "r²SCAN": 19.7, "PBEsol": 20.2, "LDA": 19.1, "HSE06": 19.0}], "agreement": {"margin": 0.2, "all methods": {"on_each_member's_sign": {"agree": 3, "disagree": 0}, "on_each_pair's_order": {"agree": 3, "disagree": 0}}, "r²SCAN against r²SCAN+rVV10": {"on_each_member's_sign": {"agree": 3, "disagree": 0}, "on_each_pair's_order": {"agree": 3, "disagree": 0}, "mean_difference": 0.4, "mean_absolute_difference_as_percent_of_the_mean_size": 2.2, "mean_absolute_difference_in_changes_between_members_as_percent_of_their_mean_size": 0.0}, "PBEsol against r²SCAN+rVV10": {"on_each_member's_sign": {"agree": 3, "disagree": 0}, "on_each_pair's_order": {"agree": 3, "disagree": 0}, "mean_difference": 0.933, "mean_absolute_difference_as_percent_of_the_mean_size": 5.2, "mean_absolute_difference_in_changes_between_members_as_percent_of_their_mean_size": 4.2}, "LDA against r²SCAN+rVV10": {"on_each_member's_sign": {"agree": 3, "disagree": 0}, "on_each_pair's_order": {"agree": 3, "disagree": 0}, "mean_difference": 0.0, "mean_absolute_difference_as_percent_of_the_mean_size": 0.7, "mean_absolute_difference_in_changes_between_members_as_percent_of_their_mean_size": 16.7}, "HSE06 against r²SCAN+rVV10": {"on_each_member's_sign": {"agree": 3, "disagree": 0}, "on_each_pair's_order": {"agree": 3, "disagree": 0}, "mean_difference": -0.267, "mean_absolute_difference_as_percent_of_the_mean_size": 1.5, "mean_absolute_difference_in_changes_between_members_as_percent_of_their_mean_size": 4.2}}}]}